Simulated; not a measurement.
{"formula": "Sc4FeGa3", "space_group": "P4/mmm", "property": "relaxed structure and formation energy", "method": {"name": "r²SCAN", "program": "dft", "known_error": "On magnetic metals in our tests, it missed measured formation enthalpies by 0.08 eV per atom and volumes by 2% on average. Its competing phases and elements may have used any of our builds. Put on one zero, their energies agreed within 0.13 meV per atom in nine of ten, but about one magnetic run in fifty ended in another state."}, "notes": ["A learned potential took the relaxation's first steps, and DFT finished it. No distortion of lower symmetry was looked for, except any that an order of spins or orbitals brings, so the crystal may be unstable against one.", "The hull is built from a list of measured and predicted phases of these elements, in the same method. Most of those were relaxed by a learned potential and then loosely by DFT, which in a few left the potential's cell as it was.", "In our tests the cohesive energies of 22 transition metals missed by 0.4 eV per atom on average, and a compound carries its elements' errors in proportion.", "The states at the Fermi level are averaged over about 0.1 eV.", "A label such as Sc1 counts that element's sites, in the structure's order.", "The formation energy is relative to hcp Sc (ferromagnetic in r²SCAN, unlike the real metal; the moments lower that metal by about 40 meV per Sc atom), ferromagnetic bcc Fe and α-Ga.", "Our list of phases has no other structure of this formula, so none was compared.", "r²SCAN puts the magnetic metals Cr, Fe and Co too low in energy beside many of their compounds, so one that has been made can seem unstable, most of all where that element is among its competing phases. In our tests, the formation energies of CoSb, Co₂P, Zr₂Co, HfCo₂, FeGe, FeSi and Cr₃Si lay about 0.1 to 0.2 eV per atom above measured ones, but those of Pt's alloys with Cr or Fe (CrPt₃, FePt, FePt₃ and Fe₃Pt) lay about as far below.", "r²SCAN can give a metal moments that are too large, or that the real one lacks, and can choose the wrong order."], "caution": "Some of these results are doubtful; see the notes after them.", "values": {"formation_energy_eV_per_atom": -0.496, "energy_above_hull_meV_per_atom": 77, "cohesive_energy_eV_per_atom": 4.16, "band_gap_eV": 0.0, "states_at_fermi_level_per_eV_per_atom": 0.56, "unenhanced_sommerfeld_coefficient_mJ_per_K2_per_mol_of_atoms": 1.31, "density_g_per_cm3": 5.1, "volume_Å3_per_atom": 18.12, "magnetic_order": "ferromagnetic", "kind_of_order_is_decided_in_this_method": false, "net_moment_μB_per_formula_unit": 0.98, "dimensions_of_bonding": 3, "is_polar": false, "nearest_neighbours_Å": {"Sc–Fe": 2.77, "Sc–Ga": 2.88}, "neighbours": {"Sc1": "4 Fe at 2.77 Å, 4 Ga at 2.88 Å and 6 Sc (1 at 3.04, 4 at 3.28 and 1 at 3.46 Å)", "Sc2": "8 Ga at 2.91 Å and 6 Sc (4 at 3.28, 1 at 3.46 and 1 at 3.50 Å)", "Fe": "8 Sc at 2.77 Å and 2 Ga at 3.22 Å", "Ga1": "8 Sc at 2.91 Å and 4 Ga at 3.28 Å", "Ga2": "8 Sc (4 at 2.88 and 4 at 2.91 Å), 1 Fe at 3.22 Å and 4 Ga at 3.28 Å"}, "shortest_distances_of_other_pairs_Å": {"Fe–Fe": 3.28}, "lowest_mixture_of_other_formulas": [{"formula": "Sc3Ga2", "space_group": "I4/mcm", "share_of_atoms": 0.462, "formation_energy_eV_per_atom": -0.643, "structure_is_from": "the Materials Project"}, {"formula": "ScGa", "space_group": "Cmcm", "share_of_atoms": 0.38, "formation_energy_eV_per_atom": -0.683, "structure_is_from": "the Materials Project"}, {"formula": "Sc6Fe23", "space_group": "Fm-3m", "share_of_atoms": 0.158, "formation_energy_eV_per_atom": -0.105, "structure_is_by_analogy": true}], "energy_above_that_mixture_meV_per_atom": 77}, "structure": {"cell": {"a": 3.282, "c": 13.459}, "sites": [["Sc", "2g", 0, 0, 0.1128], ["Sc", "2g", 0, 0, 0.37], ["Fe", "1c", 0.5, 0.5, 0], ["Ga", "1d", 0.5, 0.5, 0.5], ["Ga", "2h", 0.5, 0.5, 0.239]], "relaxed_in": "r²SCAN", "before_relaxation": {"source": "a calculated one from the Alexandria database", "space_group": "P4/mmm", "cell": {"a": 3.233, "c": 13.705}, "sites": [["Sc", "2g", 0, 0, 0.1073], ["Sc", "2g", 0, 0, 0.3679], ["Fe", "1c", 0.5, 0.5, 0], ["Ga", "1d", 0.5, 0.5, 0.5], ["Ga", "2h", 0.5, 0.5, 0.2363]]}}, "notes_on_the_results": {"notes": ["The magnetic order is undecided, since the lowest states are too close to rank with confidence."]}, "run_times": {"relaxation_and_ground_state": ["The learned potential PET-OMat, first guess at the structure, which DFT may not use (8 atoms): 10 s on 4 vCPUs (AMD EPYC).", "r²SCAN single point, 9 runs: from 9 s (8 atoms, 256 k-points, light settings) to 48 s (16 atoms, 100 k-points, spin-polarised, light settings) on 4 vCPUs (AMD EPYC), summing to 4.2 min.", "r²SCAN single point, 7 runs (spin-polarised): from 16 s (16 atoms, 128 k-points, light settings) to 53 s (32 atoms, 162 k-points) on 16 vCPUs (AMD EPYC), summing to 3.1 min.", "r²SCAN relaxation, 4 runs (spin-polarised): from 15 s (8 atoms, 256 k-points, 6 steps) to 71 s (32 atoms, 72 k-points, 6 steps) on 16 vCPUs (AMD EPYC), summing to 2.9 min.", "r²SCAN relaxation (8 atoms, 256 k-points, 6 steps): 17 s on 4 vCPUs (AMD EPYC).", "r²SCAN single point, 4 runs (spin-polarised, light settings): from 24 s (16 atoms, 100 k-points) to 32 s (8 atoms, 256 k-points) on 4 vCPUs (AMD EPYC), summing to 1.9 min.", "r²SCAN single point with band energies (8 atoms, 676 k-points, bands at 169 k-points, spin-polarised): 16 s on 16 vCPUs (AMD EPYC).", "Together these used 2.1 vCPU-hours."]}}